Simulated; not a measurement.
{"material": "amorphous ZnZrO₃ on 4H-SiC", "family": "amorphous insulators on GaN and silicon carbide", "design": {"channel": "4H-SiC", "host": "Zr", "guest": "Zn", "share": 0.5, "nitrogen": 0}, "what": "one periodic stack of amorphous ZnZrO₃ and 4H-SiC(0001), with two interfaces", "formula": "Zn21Zr21C120H24O75Si120", "method": "Quenched from the melt with the learned potential PET-MAD, and partly relaxed in r²SCAN with the channel's inner planes held. The barriers use this stack's line-up, HSE06 edges for the channel, and dielectric-dependent PBE0 edges for the vibrating glass. The channel is two mirrored halves, whose backs are capped with hydrogen and face each other across a gap.", "check_against_measurements": {"summary": "Barriers for holes were compared with 18 photoemission values from three groups, mostly of simple oxides on GaN. A change of insulator within one group's values was 0.63 eV off, against 1.03 eV for predicting no change, but among the metal oxides alone it was hardly better than predicting no change. Barriers for electrons failed the same check (1.6 eV off, no better than no change), and oxynitrides, the interface's own dipole and the other properties are unchecked.", "properties": {"barrier for holes": {"bar": "missed, with an error in a change of 0.63 eV, where 0.5 was allowed and predicting no change gives 1.03", "least_change_taken_as_resolved": "0.65 eV"}}, "failed": {"barrier for electrons": "an error in a change of 1.63 eV, against a bar of 0.50 and 1.60 for predicting no change"}}, "known_limit": "Against 12 measured cases on GaN and SiC, ten of this method's conduction edges were within about 0.8 eV, as often high as low. MgO's was about 3 eV too low, and that of an oxide of Al and Ti 1.5 eV too high. So a change in the barrier for electrons between insulators was no better than predicting none.", "caveats": ["By our own rule, a cell is partly crystallised if its cations' strongest Bragg peak is over half a perfect crystal's. Glassy ones have 0.15 to 0.4 of it, and some lie between.", "The hybrid's gaps of these glasses can miss those of real films by about 2 eV either way. Silica's is 9.9 eV against a measured 8.9 (Afanas'ev and Stesmans, 2000), and MgO's barriers on GaN are 2.3 eV for holes and 0.1 for electrons, against a measured 1.2 and 2.8 (Supardan and colleagues, 2019)."], "quench_ps": 13.8, "partly_crystallised": false, "strongest_bragg_peak_of_the_cations": 0.435, "barriers_ev": {"electrons": -0.134, "holes": 2.065}, "r2scan_gap_at_one_k_point_ev": 2.378, "largest_force_left_ev_angstrom": 0.123, "structure_from_learned_potential": {"lattice_angstrom": [[9.228, 5.328, 0.0], [-9.228, 5.328, 0.0], [0.0, 0.0, 45.933]], "sites_fractional": [["Si", 0.0006, 0.5041, 0.5962], ["Si", 0.1684, 0.8321, 0.597], ["Si", 0.0067, 0.0059, 0.598], ["Si", 0.1702, 0.3368, 0.5971], ["Si", 0.3342, 0.6696, 0.5942], ["Si", 0.3378, 0.1707, 0.597], ["Si", 0.5026, 0.5041, 0.5958], ["Si", 0.6676, 0.8347, 0.5964], ["Si", 0.503, 0.0036, 0.5969], ["Si", 0.6711, 0.3419, 0.5963], ["Si", 0.8364, 0.6735, 0.5974], ["Si", 0.8356, 0.1751, 0.5981], ["C", 0.1666, 0.6681, 0.582], ["C", 0.3348, 0.0014, 0.5839], ["C", 0.1704, 0.1701, 0.5832], ["C", 0.3354, 0.5022, 0.5824], ["C", 0.5029, 0.8376, 0.5824], ["C", 0.5026, 0.3369, 0.5829], ["C", 0.6696, 0.6703, 0.5827], ["C", 0.8371, 0.0058, 0.585], ["C", 0.6692, 0.1722, 0.5834], ["C", 0.8361, 0.5066, 0.5827], ["C", 0.0039, 0.8383, 0.5836], ["C", 0.0022, 0.3368, 0.5836], ["Si", 0.1661, 0.6669, 0.5414], ["Si", 0.3333, 0.0, 0.5422], ["Si", 0.1671, 0.1669, 0.5421], ["Si", 0.3335, 0.4999, 0.5416], ["Si", 0.5007, 0.8343, 0.5416], ["Si", 0.5003, 0.3337, 0.5418], ["Si", 0.6673, 0.6672, 0.5418], ["Si", 0.8342, 0.0013, 0.5426], ["Si", 0.6672, 0.1676, 0.5421], ["Si", 0.8337, 0.5013, 0.5418], ["Si", 0.0007, 0.8343, 0.5422], ["Si", 0.0001, 0.3336, 0.5422], ["C", 0.1667, 0.5, 0.5282], ["C", 0.3333, 0.8333, 0.5282], ["C", 0.1667, 1.0, 0.5282], ["C", 0.3333, 0.3333, 0.5282], ["C", 0.5, 0.6667, 0.5282], ["C", 0.5, 0.1667, 0.5282], ["C", 0.6667, 0.5, 0.5282], ["C", 0.8333, 0.8333, 0.5282], ["C", 0.6667, 1.0, 0.5282], ["C", 0.8333, 0.3333, 0.5282], ["C", 0.0, 0.6667, 0.5282], ["C", 0.0, 0.1667, 0.5282], ["Si", 0.1667, 0.5, 0.487], ["Si", 0.3333, 0.8333, 0.487], ["Si", 0.1667, 1.0, 0.487], ["Si", 0.3333, 0.3333, 0.487], ["Si", 0.5, 0.6667, 0.487], ["Si", 0.5, 0.1667, 0.487], ["Si", 0.6667, 0.5, 0.487], ["Si", 0.8333, 0.8333, 0.487], ["Si", 0.6667, 1.0, 0.487], ["Si", 0.8333, 0.3333, 0.487], ["Si", 0.0, 0.6667, 0.487], ["Si", 0.0, 0.1667, 0.487], ["C", 0.1667, 0.6667, 0.4732], ["C", 0.3333, 0.0, 0.4732], ["C", 0.1667, 0.1667, 0.4732], ["C", 0.3333, 0.5, 0.4732], ["C", 0.5, 0.8333, 0.4732], ["C", 0.5, 0.3333, 0.4732], ["C", 0.6667, 0.6667, 0.4732], ["C", 0.8333, 0.0, 0.4732], ["C", 0.6667, 0.1667, 0.4732], ["C", 0.8333, 0.5, 0.4732], ["C", 0.0, 0.8333, 0.4732], ["C", 0.0, 0.3333, 0.4732], ["Si", 0.1667, 0.6667, 0.4321], ["Si", 0.3333, 0.0, 0.4321], ["Si", 0.1667, 0.1667, 0.4321], ["Si", 0.3333, 0.5, 0.4321], ["Si", 0.5, 0.8333, 0.4321], ["Si", 0.5, 0.3333, 0.4321], ["Si", 0.6667, 0.6667, 0.4321], ["Si", 0.8333, 0.0, 0.4321], ["Si", 0.6667, 0.1667, 0.4321], ["Si", 0.8333, 0.5, 0.4321], ["Si", 0.0, 0.8333, 0.4321], ["Si", 0.0, 0.3333, 0.4321], ["C", 1.0, 0.5, 0.4186], ["C", 0.1667, 0.8333, 0.4186], ["C", 0.0, 0.0, 0.4186], ["C", 0.1667, 0.3333, 0.4186], ["C", 0.3333, 0.6667, 0.4186], ["C", 0.3333, 0.1667, 0.4186], ["C", 0.5, 0.5, 0.4186], ["C", 0.6667, 0.8333, 0.4186], ["C", 0.5, 1.0, 0.4186], ["C", 0.6667, 0.3333, 0.4186], ["C", 0.8333, 0.6667, 0.4186], ["C", 0.8333, 0.1667, 0.4186], ["Si", 1.0, 0.5, 0.3773], ["Si", 0.1667, 0.8333, 0.3773], ["Si", 0.0, 0.0, 0.3773], ["Si", 0.1667, 0.3333, 0.3773], ["Si", 0.3333, 0.6667, 0.3773], ["Si", 0.3333, 0.1667, 0.3773], ["Si", 0.5, 0.5, 0.3773], ["Si", 0.6667, 0.8333, 0.3773], ["Si", 0.5, 1.0, 0.3773], ["Si", 0.6667, 0.3333, 0.3773], ["Si", 0.8333, 0.6667, 0.3773], ["Si", 0.8333, 0.1667, 0.3773], ["C", 0.1667, 0.6667, 0.3636], ["C", 0.3333, 0.0, 0.3636], ["C", 0.1667, 0.1667, 0.3636], ["C", 0.3333, 0.5, 0.3636], ["C", 0.5, 0.8333, 0.3636], ["C", 0.5, 0.3333, 0.3636], ["C", 0.6667, 0.6667, 0.3636], ["C", 0.8333, 0.0, 0.3636], ["C", 0.6667, 0.1667, 0.3636], ["C", 0.8333, 0.5, 0.3636], ["C", 0.0, 0.8333, 0.3636], ["C", 0.0, 0.3333, 0.3636], ["H", 0.1667, 0.6667, 0.3403], ["H", 0.3333, 0.0, 0.3403], ["H", 0.1667, 0.1667, 0.3403], ["H", 0.3333, 0.5, 0.3403], ["H", 0.5, 0.8333, 0.3403], ["H", 0.5, 0.3333, 0.3403], ["H", 0.6667, 0.6667, 0.3403], ["H", 0.8333, 0.0, 0.3403], ["H", 0.6667, 0.1667, 0.3403], ["H", 0.8333, 0.5, 0.3403], ["H", 0.0, 0.8333, 0.3403], ["H", 0.0, 0.3333, 0.3403], ["Si", 0.9973, 0.5007, 0.9995], ["Si", 0.1621, 0.833, 0.9988], ["Si", 0.9978, 0.9986, 0.9997], ["Si", 0.1639, 0.3345, 0.0004], ["Si", 0.3293, 0.6682, 1.0], ["Si", 0.3306, 0.1667, 0.9996], ["Si", 0.495, 0.5009, 0.0005], ["Si", 0.6627, 0.8317, 0.9988], ["Si", 0.499, 0.0022, 0.9994], ["Si", 0.6625, 0.3341, 0.9999], ["Si", 0.8288, 0.6659, 0.0013], ["Si", 0.8319, 0.1685, 0.0002], ["C", 0.1637, 0.6683, 0.0134], ["C", 0.3309, 0.9995, 0.0126], ["C", 0.1637, 0.1661, 0.0133], ["C", 0.3298, 0.5012, 0.0138], ["C", 0.4982, 0.8352, 0.0132], ["C", 0.497, 0.3343, 0.0137], ["C", 0.6626, 0.6667, 0.0137], ["C", 0.8308, 0.9997, 0.0127], ["C", 0.665, 0.1683, 0.0133], ["C", 0.8292, 0.4992, 0.0136], ["C", 0.9971, 0.8332, 0.0139], ["C", 0.9975, 0.3335, 0.0139], ["Si", 0.1662, 0.6672, 0.0545], ["Si", 0.3328, 0.9995, 0.0543], ["Si", 0.1661, 0.1664, 0.0546], ["Si", 0.3326, 0.5002, 0.0549], ["Si", 0.4998, 0.8338, 0.0544], ["Si", 0.4996, 0.3336, 0.0548], ["Si", 0.6658, 0.6668, 0.0548], ["Si", 0.8329, 0.9999, 0.0544], ["Si", 0.6665, 0.167, 0.0547], ["Si", 0.8325, 0.4997, 0.0547], ["Si", 0.9998, 0.8335, 0.0548], ["Si", 0.9996, 0.3334, 0.0548], ["C", 0.1667, 0.5, 0.0684], ["C", 0.3333, 0.8333, 0.0684], ["C", 0.1667, 1.0, 0.0684], ["C", 0.3333, 0.3333, 0.0684], ["C", 0.5, 0.6667, 0.0684], ["C", 0.5, 0.1667, 0.0684], ["C", 0.6667, 0.5, 0.0684], ["C", 0.8333, 0.8333, 0.0684], ["C", 0.6667, 1.0, 0.0684], ["C", 0.8333, 0.3333, 0.0684], ["C", 0.0, 0.6667, 0.0684], ["C", 0.0, 0.1667, 0.0684], ["Si", 0.1667, 0.5, 0.1096], ["Si", 0.3333, 0.8333, 0.1096], ["Si", 0.1667, 1.0, 0.1096], ["Si", 0.3333, 0.3333, 0.1096], ["Si", 0.5, 0.6667, 0.1096], ["Si", 0.5, 0.1667, 0.1096], ["Si", 0.6667, 0.5, 0.1096], ["Si", 0.8333, 0.8333, 0.1096], ["Si", 0.6667, 1.0, 0.1096], ["Si", 0.8333, 0.3333, 0.1096], ["Si", 0.0, 0.6667, 0.1096], ["Si", 0.0, 0.1667, 0.1096], ["C", 0.1667, 0.6667, 0.1234], ["C", 0.3333, 0.0, 0.1234], ["C", 0.1667, 0.1667, 0.1234], ["C", 0.3333, 0.5, 0.1234], ["C", 0.5, 0.8333, 0.1234], ["C", 0.5, 0.3333, 0.1234], ["C", 0.6667, 0.6667, 0.1234], ["C", 0.8333, 0.0, 0.1234], ["C", 0.6667, 0.1667, 0.1234], ["C", 0.8333, 0.5, 0.1234], ["C", 0.0, 0.8333, 0.1234], ["C", 0.0, 0.3333, 0.1234], ["Si", 0.1667, 0.6667, 0.1645], ["Si", 0.3333, 0.0, 0.1645], ["Si", 0.1667, 0.1667, 0.1645], ["Si", 0.3333, 0.5, 0.1645], ["Si", 0.5, 0.8333, 0.1645], ["Si", 0.5, 0.3333, 0.1645], ["Si", 0.6667, 0.6667, 0.1645], ["Si", 0.8333, 0.0, 0.1645], ["Si", 0.6667, 0.1667, 0.1645], ["Si", 0.8333, 0.5, 0.1645], ["Si", 0.0, 0.8333, 0.1645], ["Si", 0.0, 0.3333, 0.1645], ["C", 1.0, 0.5, 0.178], ["C", 0.1667, 0.8333, 0.178], ["C", 0.0, 0.0, 0.178], ["C", 0.1667, 0.3333, 0.178], ["C", 0.3333, 0.6667, 0.178], ["C", 0.3333, 0.1667, 0.178], ["C", 0.5, 0.5, 0.178], ["C", 0.6667, 0.8333, 0.178], ["C", 0.5, 1.0, 0.178], ["C", 0.6667, 0.3333, 0.178], ["C", 0.8333, 0.6667, 0.178], ["C", 0.8333, 0.1667, 0.178], ["Si", 1.0, 0.5, 0.2193], ["Si", 0.1667, 0.8333, 0.2193], ["Si", 0.0, 0.0, 0.2193], ["Si", 0.1667, 0.3333, 0.2193], ["Si", 0.3333, 0.6667, 0.2193], ["Si", 0.3333, 0.1667, 0.2193], ["Si", 0.5, 0.5, 0.2193], ["Si", 0.6667, 0.8333, 0.2193], ["Si", 0.5, 1.0, 0.2193], ["Si", 0.6667, 0.3333, 0.2193], ["Si", 0.8333, 0.6667, 0.2193], ["Si", 0.8333, 0.1667, 0.2193], ["C", 0.1667, 0.6667, 0.233], ["C", 0.3333, 0.0, 0.233], ["C", 0.1667, 0.1667, 0.233], ["C", 0.3333, 0.5, 0.233], ["C", 0.5, 0.8333, 0.233], ["C", 0.5, 0.3333, 0.233], ["C", 0.6667, 0.6667, 0.233], ["C", 0.8333, 0.0, 0.233], ["C", 0.6667, 0.1667, 0.233], ["C", 0.8333, 0.5, 0.233], ["C", 0.0, 0.8333, 0.233], ["C", 0.0, 0.3333, 0.233], ["H", 0.1667, 0.6667, 0.2563], ["H", 0.3333, 0.0, 0.2563], ["H", 0.1667, 0.1667, 0.2563], ["H", 0.3333, 0.5, 0.2563], ["H", 0.5, 0.8333, 0.2563], ["H", 0.5, 0.3333, 0.2563], ["H", 0.6667, 0.6667, 0.2563], ["H", 0.8333, 0.0, 0.2563], ["H", 0.6667, 0.1667, 0.2563], ["H", 0.8333, 0.5, 0.2563], ["H", 0.0, 0.8333, 0.2563], ["H", 0.0, 0.3333, 0.2563], ["Zn", 0.6759, 0.0003, 0.6511], ["Zr", 0.0122, 0.8389, 0.6601], ["Zr", 0.773, 0.4811, 0.8969], ["O", 0.2132, 0.3464, 0.7988], ["Zn", 0.711, 0.3622, 0.8224], ["O", 0.2486, 0.4399, 0.7351], ["Zr", 0.7993, 0.9884, 0.8908], ["Zn", 0.3158, 0.5111, 0.7739], ["Zn", 0.4402, 0.1029, 0.6591], ["Zr", 0.0211, 0.3528, 0.7217], ["O", 0.9968, 0.9938, 0.9633], ["O", 0.3864, 0.8417, 0.8568], ["O", 0.174, 0.3293, 0.6323], ["O", 0.8991, 0.8082, 0.6966], ["O", 0.552, 0.2453, 0.905], ["O", 0.5456, 0.1707, 0.8352], ["Zr", 0.8299, 0.3524, 0.6645], ["O", 0.9657, 0.65, 0.9109], ["O", 0.8366, 0.3402, 0.9113], ["O", 0.5134, 0.0114, 0.9632], ["O", 0.3219, 0.3376, 0.9132], ["O", 0.659, 0.8306, 0.632], ["O", 0.3464, 0.1777, 0.6327], ["O", 0.4661, 0.9451, 0.7999], ["Zr", 0.6228, 0.0569, 0.7187], ["O", 0.1888, 0.0203, 0.6802], ["Zn", 0.9553, 0.6124, 0.8351], ["O", 0.2571, 0.0767, 0.7965], ["Zr", 0.6502, 0.566, 0.7738], ["O", 0.9077, 0.4103, 0.8138], ["O", 0.4863, 0.4985, 0.9645], ["O", 0.8188, 0.5284, 0.6817], ["O", 0.1622, 0.3358, 0.9647], ["Zr", 0.2008, 0.2099, 0.6634], ["Zn", 0.3058, 0.5049, 0.9412], ["O", 0.1437, 0.8342, 0.9632], ["Zn", 0.1788, 0.2132, 0.7347], ["O", 0.1736, 0.4846, 0.9068], ["Zr", 0.1777, 0.6392, 0.6619], ["O", 0.8341, 0.8376, 0.9104], ["O", 0.3281, 0.6684, 0.6293], ["Zn", 0.1676, 0.6725, 0.7574], ["O", 0.0944, 0.7888, 0.8155], ["Zn", 0.3871, 0.5187, 0.7043], ["O", 0.2995, 0.4931, 0.8551], ["O", 0.6531, 0.8237, 0.9633], ["O", 0.4354, 0.9968, 0.6948], ["Zn", 0.4903, 0.8256, 0.7697], ["O", 0.8262, 0.1883, 0.6345], ["O", 0.3465, 0.838, 0.743], ["Zn", 0.0084, 0.1681, 0.9461], ["Zn", 0.0277, 0.5034, 0.9266], ["Zn", 0.7276, 0.8136, 0.7038], ["O", 0.7274, 0.9722, 0.8523], ["Zn", 0.5705, 0.993, 0.8401], ["O", 0.2231, 0.615, 0.7936], ["Zr", 0.2538, 0.937, 0.7175], ["O", 0.9886, 0.4997, 0.9652], ["O", 0.9972, 0.5047, 0.632], ["O", 0.4661, 0.6997, 0.911], ["O", 0.8128, 0.6487, 0.8028], ["O", 0.2659, 0.1949, 0.8576], ["Zn", 0.2781, 0.7979, 0.8199], ["O", 0.6682, 0.9399, 0.6899], ["Zn", 0.491, 0.8372, 0.9431], ["Zr", 0.6036, 0.4617, 0.6656], ["O", 0.8252, 0.6724, 0.9653], ["O", 0.7699, 0.4977, 0.8553], ["Zr", 0.0997, 0.4434, 0.8241], ["O", 0.5909, 0.6247, 0.688], ["Zr", 0.472, 0.3329, 0.937], ["O", 0.5103, 0.0072, 0.6326], ["O", 0.9647, 0.0004, 0.7978], ["O", 0.0924, 0.2296, 0.6961], ["Zr", 0.9825, 0.8266, 0.7854], ["O", 0.8326, 0.1715, 0.9637], ["O", 0.3388, 0.1767, 0.9643], ["O", 0.9986, 0.2024, 0.7514], ["O", 0.1099, 0.7486, 0.6903], ["O", 0.5174, 0.6495, 0.774], ["O", 0.34, 0.6458, 0.6833], ["Zr", 0.683, 0.181, 0.9358], ["O", 0.3307, 0.6704, 0.9644], ["Zr", 0.1534, 0.1647, 0.8181], ["O", 0.0462, 0.2452, 0.8449], ["Zr", 0.4617, 0.1355, 0.7892], ["O", 0.8161, 0.7445, 0.7517], ["Zn", 0.4939, 0.6807, 0.6538], ["O", 0.5685, 0.3606, 0.7931], ["O", 0.393, 0.3513, 0.6838], ["Zr", 0.973, 0.8039, 0.9388], ["O", 0.6824, 0.3623, 0.6321], ["O", 0.0255, 0.0105, 0.6343], ["O", 0.6343, 0.524, 0.916], ["O", 0.9944, 0.5227, 0.7377], ["O", 0.0369, 0.449, 0.6815], ["Zn", 0.4437, 0.1978, 0.8676], ["Zn", 0.5206, 0.2823, 0.7229], ["O", 0.6524, 0.0096, 0.9129], ["Zr", 0.8898, 0.6362, 0.7215], ["O", 0.9948, 0.1583, 0.9039], ["Zn", 0.638, 0.6923, 0.9317], ["O", 0.5959, 0.2727, 0.6823], ["O", 0.1614, 0.8113, 0.6331], ["O", 0.6723, 0.4808, 0.735], ["O", 0.6478, 0.3228, 0.9635], ["O", 0.5632, 0.1577, 0.7502], ["O", 0.5097, 0.5117, 0.6315], ["O", 0.8091, 0.2368, 0.7042], ["O", 0.0794, 0.8077, 0.7481], ["Zn", 0.8531, 0.0336, 0.7691], ["O", 0.6759, 0.956, 0.7504], ["Zr", 0.3163, 0.6554, 0.8782], ["Zr", 0.1802, 0.3092, 0.882], ["O", 0.3098, 0.1409, 0.7354], ["O", 0.8439, 0.6897, 0.633], ["O", 0.1164, 0.5896, 0.8545]]}, "structure_after_r2scan": {"lattice_angstrom": [[9.228, 5.328, 0.0], [-9.228, 5.328, 0.0], [0.0, 0.0, 45.933]], "sites_fractional": [["Si", 0.9998, 0.5002, 0.5962], ["Si", 0.168, 0.8287, 0.5969], ["Si", 0.0061, 0.0024, 0.5979], ["Si", 0.1699, 0.334, 0.597], ["Si", 0.3339, 0.6667, 0.5944], ["Si", 0.3378, 0.1679, 0.5967], ["Si", 0.5024, 0.5014, 0.5958], ["Si", 0.6662, 0.8308, 0.5963], ["Si", 0.5022, 0.0006, 0.5968], ["Si", 0.6707, 0.3388, 0.5962], ["Si", 0.8358, 0.6705, 0.5973], ["Si", 0.8344, 0.171, 0.5979], ["C", 0.1663, 0.6649, 0.5821], ["C", 0.3342, 0.9987, 0.5839], ["C", 0.1699, 0.1674, 0.5833], ["C", 0.3351, 0.4998, 0.5825], ["C", 0.5021, 0.8349, 0.5824], ["C", 0.5025, 0.3345, 0.5829], ["C", 0.6691, 0.6674, 0.5826], ["C", 0.8363, 0.0024, 0.5851], ["C", 0.6684, 0.1694, 0.5834], ["C", 0.8359, 0.5039, 0.5828], ["C", 0.0036, 0.8355, 0.5836], ["C", 0.0016, 0.3336, 0.5837], ["Si", 0.1661, 0.6662, 0.5414], ["Si", 0.3332, 0.9994, 0.5422], ["Si", 0.1671, 0.1664, 0.5421], ["Si", 0.3335, 0.4995, 0.5417], ["Si", 0.5004, 0.8338, 0.5416], ["Si", 0.5004, 0.3335, 0.5418], ["Si", 0.6671, 0.6667, 0.5418], ["Si", 0.8341, 0.0007, 0.5426], ["Si", 0.6671, 0.1672, 0.5421], ["Si", 0.8337, 0.5009, 0.5418], ["Si", 0.0007, 0.8338, 0.5422], ["Si", 1.0, 0.333, 0.5422], ["C", 0.1667, 0.5, 0.5282], ["C", 0.3333, 0.8333, 0.5282], ["C", 0.1667, 1.0, 0.5282], ["C", 0.3333, 0.3333, 0.5282], ["C", 0.5, 0.6667, 0.5282], ["C", 0.5, 0.1667, 0.5282], ["C", 0.6667, 0.5, 0.5282], ["C", 0.8333, 0.8333, 0.5282], ["C", 0.6667, 1.0, 0.5282], ["C", 0.8333, 0.3333, 0.5282], ["C", 0.0, 0.6667, 0.5282], ["C", 0.0, 0.1667, 0.5282], ["Si", 0.1667, 0.5, 0.487], ["Si", 0.3333, 0.8333, 0.487], ["Si", 0.1667, 1.0, 0.487], ["Si", 0.3333, 0.3333, 0.487], ["Si", 0.5, 0.6667, 0.487], ["Si", 0.5, 0.1667, 0.487], ["Si", 0.6667, 0.5, 0.487], ["Si", 0.8333, 0.8333, 0.487], ["Si", 0.6667, 1.0, 0.487], ["Si", 0.8333, 0.3333, 0.487], ["Si", 0.0, 0.6667, 0.487], ["Si", 0.0, 0.1667, 0.487], ["C", 0.1667, 0.6667, 0.4732], ["C", 0.3333, 0.0, 0.4732], ["C", 0.1667, 0.1667, 0.4732], ["C", 0.3333, 0.5, 0.4732], ["C", 0.5, 0.8333, 0.4732], ["C", 0.5, 0.3333, 0.4732], ["C", 0.6667, 0.6667, 0.4732], ["C", 0.8333, 0.0, 0.4732], ["C", 0.6667, 0.1667, 0.4732], ["C", 0.8333, 0.5, 0.4732], ["C", 0.0, 0.8333, 0.4732], ["C", 0.0, 0.3333, 0.4732], ["Si", 0.1667, 0.6667, 0.4321], ["Si", 0.3333, 0.0, 0.4321], ["Si", 0.1667, 0.1667, 0.4321], ["Si", 0.3333, 0.5, 0.4321], ["Si", 0.5, 0.8333, 0.4321], ["Si", 0.5, 0.3333, 0.4321], ["Si", 0.6667, 0.6667, 0.4321], ["Si", 0.8333, 0.0, 0.4321], ["Si", 0.6667, 0.1667, 0.4321], ["Si", 0.8333, 0.5, 0.4321], ["Si", 0.0, 0.8333, 0.4321], ["Si", 0.0, 0.3333, 0.4321], ["C", 1.0, 0.5, 0.4186], ["C", 0.1667, 0.8333, 0.4186], ["C", 0.0, 0.0, 0.4186], ["C", 0.1667, 0.3333, 0.4186], ["C", 0.3333, 0.6667, 0.4186], ["C", 0.3333, 0.1667, 0.4186], ["C", 0.5, 0.5, 0.4186], ["C", 0.6667, 0.8333, 0.4186], ["C", 0.5, 1.0, 0.4186], ["C", 0.6667, 0.3333, 0.4186], ["C", 0.8333, 0.6667, 0.4186], ["C", 0.8333, 0.1667, 0.4186], ["Si", 1.0, 0.5, 0.3773], ["Si", 0.1667, 0.8333, 0.3773], ["Si", 0.0, 0.0, 0.3773], ["Si", 0.1667, 0.3333, 0.3773], ["Si", 0.3333, 0.6667, 0.3773], ["Si", 0.3333, 0.1667, 0.3773], ["Si", 0.5, 0.5, 0.3773], ["Si", 0.6667, 0.8333, 0.3773], ["Si", 0.5, 1.0, 0.3773], ["Si", 0.6667, 0.3333, 0.3773], ["Si", 0.8333, 0.6667, 0.3773], ["Si", 0.8333, 0.1667, 0.3773], ["C", 0.1667, 0.6667, 0.3636], ["C", 0.3333, 0.0, 0.3636], ["C", 0.1667, 0.1667, 0.3636], ["C", 0.3333, 0.5, 0.3636], ["C", 0.5, 0.8333, 0.3636], ["C", 0.5, 0.3333, 0.3636], ["C", 0.6667, 0.6667, 0.3636], ["C", 0.8333, 0.0, 0.3636], ["C", 0.6667, 0.1667, 0.3636], ["C", 0.8333, 0.5, 0.3636], ["C", 0.0, 0.8333, 0.3636], ["C", 0.0, 0.3333, 0.3636], ["H", 0.1667, 0.6667, 0.3403], ["H", 0.3333, 0.0, 0.3403], ["H", 0.1667, 0.1667, 0.3403], ["H", 0.3333, 0.5, 0.3403], ["H", 0.5, 0.8333, 0.3403], ["H", 0.5, 0.3333, 0.3403], ["H", 0.6667, 0.6667, 0.3403], ["H", 0.8333, 0.0, 0.3403], ["H", 0.6667, 0.1667, 0.3403], ["H", 0.8333, 0.5, 0.3403], ["H", 0.0, 0.8333, 0.3403], ["H", 0.0, 0.3333, 0.3403], ["Si", 0.9974, 0.4993, 0.9997], ["Si", 0.1637, 0.8315, 0.9994], ["Si", 0.9982, 0.9965, 0.9999], ["Si", 0.1641, 0.3328, 0.0003], ["Si", 0.3295, 0.6658, 0.9998], ["Si", 0.3306, 0.1646, 0.0], ["Si", 0.496, 0.4984, 0.0004], ["Si", 0.6633, 0.8294, 0.9991], ["Si", 0.499, 0.9991, 0.9995], ["Si", 0.6629, 0.3311, 0.0001], ["Si", 0.8292, 0.6639, 0.0013], ["Si", 0.8324, 0.1664, 0.0003], ["C", 0.1644, 0.6663, 0.0135], ["C", 0.3318, 0.9982, 0.0129], ["C", 0.1639, 0.1648, 0.0133], ["C", 0.3306, 0.4993, 0.0136], ["C", 0.4983, 0.8325, 0.0131], ["C", 0.4976, 0.3323, 0.0137], ["C", 0.6632, 0.6645, 0.0138], ["C", 0.8312, 0.9979, 0.0128], ["C", 0.6652, 0.1658, 0.0133], ["C", 0.8293, 0.4975, 0.0136], ["C", 0.9975, 0.8312, 0.0139], ["C", 0.9979, 0.3323, 0.0138], ["Si", 0.1664, 0.6668, 0.0545], ["Si", 0.3331, 0.9993, 0.0544], ["Si", 0.166, 0.1662, 0.0546], ["Si", 0.3327, 0.4998, 0.0547], ["Si", 0.4996, 0.8333, 0.0544], ["Si", 0.4998, 0.3333, 0.0548], ["Si", 0.6658, 0.6662, 0.0548], ["Si", 0.8329, 0.9995, 0.0544], ["Si", 0.6665, 0.1665, 0.0547], ["Si", 0.8324, 0.4993, 0.0547], ["Si", 0.9997, 0.8331, 0.0549], ["Si", 0.9996, 0.3331, 0.0547], ["C", 0.1667, 0.5, 0.0684], ["C", 0.3333, 0.8333, 0.0684], ["C", 0.1667, 1.0, 0.0684], ["C", 0.3333, 0.3333, 0.0684], ["C", 0.5, 0.6667, 0.0684], ["C", 0.5, 0.1667, 0.0684], ["C", 0.6667, 0.5, 0.0684], ["C", 0.8333, 0.8333, 0.0684], ["C", 0.6667, 1.0, 0.0684], ["C", 0.8333, 0.3333, 0.0684], ["C", 0.0, 0.6667, 0.0684], ["C", 0.0, 0.1667, 0.0684], ["Si", 0.1667, 0.5, 0.1096], ["Si", 0.3333, 0.8333, 0.1096], ["Si", 0.1667, 1.0, 0.1096], ["Si", 0.3333, 0.3333, 0.1096], ["Si", 0.5, 0.6667, 0.1096], ["Si", 0.5, 0.1667, 0.1096], ["Si", 0.6667, 0.5, 0.1096], ["Si", 0.8333, 0.8333, 0.1096], ["Si", 0.6667, 1.0, 0.1096], ["Si", 0.8333, 0.3333, 0.1096], ["Si", 0.0, 0.6667, 0.1096], ["Si", 0.0, 0.1667, 0.1096], ["C", 0.1667, 0.6667, 0.1234], ["C", 0.3333, 0.0, 0.1234], ["C", 0.1667, 0.1667, 0.1234], ["C", 0.3333, 0.5, 0.1234], ["C", 0.5, 0.8333, 0.1234], ["C", 0.5, 0.3333, 0.1234], ["C", 0.6667, 0.6667, 0.1234], ["C", 0.8333, 0.0, 0.1234], ["C", 0.6667, 0.1667, 0.1234], ["C", 0.8333, 0.5, 0.1234], ["C", 0.0, 0.8333, 0.1234], ["C", 0.0, 0.3333, 0.1234], ["Si", 0.1667, 0.6667, 0.1645], ["Si", 0.3333, 0.0, 0.1645], ["Si", 0.1667, 0.1667, 0.1645], ["Si", 0.3333, 0.5, 0.1645], ["Si", 0.5, 0.8333, 0.1645], ["Si", 0.5, 0.3333, 0.1645], ["Si", 0.6667, 0.6667, 0.1645], ["Si", 0.8333, 0.0, 0.1645], ["Si", 0.6667, 0.1667, 0.1645], ["Si", 0.8333, 0.5, 0.1645], ["Si", 0.0, 0.8333, 0.1645], ["Si", 0.0, 0.3333, 0.1645], ["C", 1.0, 0.5, 0.178], ["C", 0.1667, 0.8333, 0.178], ["C", 0.0, 0.0, 0.178], ["C", 0.1667, 0.3333, 0.178], ["C", 0.3333, 0.6667, 0.178], ["C", 0.3333, 0.1667, 0.178], ["C", 0.5, 0.5, 0.178], ["C", 0.6667, 0.8333, 0.178], ["C", 0.5, 1.0, 0.178], ["C", 0.6667, 0.3333, 0.178], ["C", 0.8333, 0.6667, 0.178], ["C", 0.8333, 0.1667, 0.178], ["Si", 1.0, 0.5, 0.2193], ["Si", 0.1667, 0.8333, 0.2193], ["Si", 0.0, 0.0, 0.2193], ["Si", 0.1667, 0.3333, 0.2193], ["Si", 0.3333, 0.6667, 0.2193], ["Si", 0.3333, 0.1667, 0.2193], ["Si", 0.5, 0.5, 0.2193], ["Si", 0.6667, 0.8333, 0.2193], ["Si", 0.5, 1.0, 0.2193], ["Si", 0.6667, 0.3333, 0.2193], ["Si", 0.8333, 0.6667, 0.2193], ["Si", 0.8333, 0.1667, 0.2193], ["C", 0.1667, 0.6667, 0.233], ["C", 0.3333, 0.0, 0.233], ["C", 0.1667, 0.1667, 0.233], ["C", 0.3333, 0.5, 0.233], ["C", 0.5, 0.8333, 0.233], ["C", 0.5, 0.3333, 0.233], ["C", 0.6667, 0.6667, 0.233], ["C", 0.8333, 0.0, 0.233], ["C", 0.6667, 0.1667, 0.233], ["C", 0.8333, 0.5, 0.233], ["C", 0.0, 0.8333, 0.233], ["C", 0.0, 0.3333, 0.233], ["H", 0.1667, 0.6667, 0.2563], ["H", 0.3333, 0.0, 0.2563], ["H", 0.1667, 0.1667, 0.2563], ["H", 0.3333, 0.5, 0.2563], ["H", 0.5, 0.8333, 0.2563], ["H", 0.5, 0.3333, 0.2563], ["H", 0.6667, 0.6667, 0.2563], ["H", 0.8333, 0.0, 0.2563], ["H", 0.6667, 0.1667, 0.2563], ["H", 0.8333, 0.5, 0.2563], ["H", 0.0, 0.8333, 0.2563], ["H", 0.0, 0.3333, 0.2563], ["Zn", 0.6735, 0.9922, 0.6505], ["Zr", 0.0129, 0.831, 0.6596], ["Zr", 0.7909, 0.4869, 0.8978], ["O", 0.2175, 0.3285, 0.7988], ["Zn", 0.7164, 0.3437, 0.8237], ["O", 0.2472, 0.4234, 0.7349], ["Zr", 0.7998, 0.9741, 0.8916], ["Zn", 0.3208, 0.4913, 0.7736], ["Zn", 0.4356, 0.0931, 0.6592], ["Zr", 0.0179, 0.3343, 0.721], ["O", 0.9979, 0.9899, 0.9635], ["O", 0.3918, 0.8224, 0.8563], ["O", 0.1738, 0.326, 0.6324], ["O", 0.9068, 0.801, 0.6976], ["O", 0.5412, 0.2198, 0.9066], ["O", 0.5493, 0.1521, 0.8357], ["Zr", 0.827, 0.3415, 0.6642], ["O", 0.9801, 0.6519, 0.9111], ["O", 0.8377, 0.3366, 0.9125], ["O", 0.5134, 0.0049, 0.9633], ["O", 0.3228, 0.3262, 0.9135], ["O", 0.6573, 0.8233, 0.6318], ["O", 0.347, 0.1737, 0.6325], ["O", 0.4747, 0.9279, 0.7997], ["Zr", 0.6218, 0.0341, 0.7187], ["O", 0.1946, 0.0114, 0.6794], ["Zn", 0.9605, 0.5958, 0.8344], ["O", 0.2653, 0.0623, 0.7967], ["Zr", 0.6585, 0.5487, 0.7745], ["O", 0.9114, 0.3897, 0.8136], ["O", 0.4897, 0.494, 0.9641], ["O", 0.8176, 0.5182, 0.6816], ["O", 0.1618, 0.3345, 0.9644], ["Zr", 0.1994, 0.2009, 0.6622], ["Zn", 0.3141, 0.5007, 0.9414], ["O", 0.1494, 0.8332, 0.9639], ["Zn", 0.1819, 0.1983, 0.7335], ["O", 0.1743, 0.4713, 0.9064], ["Zr", 0.1753, 0.6254, 0.6616], ["O", 0.8348, 0.8243, 0.9108], ["O", 0.3287, 0.6641, 0.6297], ["Zn", 0.1788, 0.6587, 0.7557], ["O", 0.1027, 0.7739, 0.8158], ["Zn", 0.3864, 0.5058, 0.7042], ["O", 0.3051, 0.4758, 0.8556], ["O", 0.6553, 0.8187, 0.9636], ["O", 0.4399, 0.9851, 0.6946], ["Zn", 0.4966, 0.8058, 0.7696], ["O", 0.8237, 0.1811, 0.6345], ["O", 0.3582, 0.8271, 0.7421], ["Zn", 0.0085, 0.1636, 0.9465], ["Zn", 0.034, 0.4891, 0.9282], ["Zn", 0.7328, 0.8034, 0.704], ["O", 0.7335, 0.9583, 0.8526], ["Zn", 0.5754, 0.9751, 0.8401], ["O", 0.2289, 0.5984, 0.7927], ["Zr", 0.2571, 0.9253, 0.7165], ["O", 0.9857, 0.5003, 0.9653], ["O", 0.9952, 0.4972, 0.6321], ["O", 0.4679, 0.6856, 0.9118], ["O", 0.8241, 0.6317, 0.8028], ["O", 0.2671, 0.1753, 0.8585], ["Zn", 0.2841, 0.7791, 0.8196], ["O", 0.6696, 0.9256, 0.6887], ["Zn", 0.4951, 0.8304, 0.9431], ["Zr", 0.601, 0.4518, 0.6652], ["O", 0.8264, 0.6706, 0.9651], ["O", 0.78, 0.4833, 0.8558], ["Zr", 0.1046, 0.4257, 0.8236], ["O", 0.5928, 0.6145, 0.6888], ["Zr", 0.4739, 0.3215, 0.9372], ["O", 0.5086, 0.0019, 0.6326], ["O", 0.9724, 0.9841, 0.7976], ["O", 0.0912, 0.2143, 0.6957], ["Zr", 0.9936, 0.8125, 0.7853], ["O", 0.8332, 0.1678, 0.9638], ["O", 0.3376, 0.1721, 0.9647], ["O", 0.9984, 0.182, 0.7503], ["O", 0.1096, 0.7365, 0.69], ["O", 0.5223, 0.6294, 0.774], ["O", 0.3366, 0.6312, 0.6834], ["Zr", 0.6798, 0.1712, 0.936], ["O", 0.3309, 0.6658, 0.9641], ["Zr", 0.1588, 0.1476, 0.8185], ["O", 0.0511, 0.2286, 0.8446], ["Zr", 0.469, 0.1177, 0.7895], ["O", 0.8249, 0.7285, 0.7524], ["Zn", 0.4947, 0.674, 0.6544], ["O", 0.5765, 0.3424, 0.7935], ["O", 0.3904, 0.3416, 0.683], ["Zr", 0.9815, 0.8028, 0.9397], ["O", 0.6818, 0.3567, 0.6321], ["O", 0.0256, 0.0046, 0.6344], ["O", 0.6383, 0.5113, 0.916], ["O", 0.0007, 0.5108, 0.7371], ["O", 0.0338, 0.4339, 0.6813], ["Zn", 0.4461, 0.1781, 0.8683], ["Zn", 0.5297, 0.2674, 0.7232], ["O", 0.6538, 0.9998, 0.9131], ["Zr", 0.8952, 0.6235, 0.7212], ["O", 0.995, 0.1458, 0.9042], ["Zn", 0.6438, 0.6787, 0.9342], ["O", 0.5938, 0.2637, 0.6818], ["O", 0.1603, 0.8047, 0.633], ["O", 0.6804, 0.4646, 0.7358], ["O", 0.6478, 0.3158, 0.9637], ["O", 0.5685, 0.141, 0.7503], ["O", 0.5097, 0.5068, 0.6316], ["O", 0.8041, 0.2204, 0.7042], ["O", 0.0908, 0.7954, 0.7479], ["Zn", 0.8581, 0.012, 0.7684], ["O", 0.6803, 0.9316, 0.7492], ["Zr", 0.3217, 0.6386, 0.8784], ["Zr", 0.1822, 0.2935, 0.8823], ["O", 0.3145, 0.1279, 0.7344], ["O", 0.8438, 0.6857, 0.633], ["O", 0.1223, 0.5723, 0.8534]]}, "definitions": "The barrier for holes is the channel's valence edge less the insulator's, and that for electrons is the insulator's conduction edge less the channel's. By our own rule, the glass's valence edge passes over one filled level for every 20 anions, which in oxides usually puts it 0.2 to 0.7 eV under the highest, and with nitrogen can put it further. Its conduction edge passes over up to as many empty levels that are spread over fewer than ten atoms.", "run_times": ["r²SCAN and HSE06 on the channel's crystal (8 atoms): 8 s on 16 vCPUs (Intel Xeon).", "melt, quench and vibrations of the glass with PET-MAD, 6 runs (115 atoms): 921 to 3,405 s each on 4 vCPUs (AMD EPYC, Intel Xeon).", "r²SCAN relaxation of the glass in the DFT code, 6 runs (115 atoms): 281 to 724 s each on 16 vCPUs (Intel Xeon).", "levels of the glass in the DFT code, once with HSE06 and twice with dielectric-dependent PBE0, 6 runs (115 atoms): 456 to 703 s each on 16 vCPUs (Intel Xeon).", "melt and quench of the insulator on the channel with PET-MAD, 10 runs (285 atoms): 1,230 to 1,763 s each on 16 vCPUs (AMD EPYC).", "r²SCAN relaxation of the stack in the DFT code, 10 runs (381 atoms): 148 to 641 s each on 16 vCPUs (AMD EPYC, Intel Xeon)."]}